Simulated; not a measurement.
{"formula": "KNa2GdBr6", "space_group": "R3", "property": "magnetic ground state among collinear orders", "method": {"name": "r²SCAN+rVV10", "program": "dft", "known_error": "On compounds whose moments are Gd's in our tests, it told rightly whether a magnet has a net moment or is an antiferromagnet in 74 of 88, and gave a net moment to 14 of the 68 antiferromagnets. Its competing phases and elements may have used any of our builds. Put on one zero, their energies agreed within 0.13 meV per atom in nine of ten, but about one magnetic run in fifty ended in another state."}, "notes": ["The moments are spins alone, and a site's is that within a sphere whose radius is about 0.4 of its atom's shortest bond.", "The gap of a halide in r²SCAN+rVV10 is typically 25 to 35% too narrow, by our tests."], "caution": "Some of these results are doubtful; see the notes after them.", "structure": {"cell": {"a": 7.505, "c": 19.925}, "sites": [["K", "3a", 0, 0, 0], ["Na", "3a", 0, 0, 0.279], ["Na", "3a", 0, 0, 0.48], ["Gd", "3a", 0, 0, 0.791], ["Br", "9b", 0.0065, 0.4078, 0.0453], ["Br", "9b", 0.0132, 0.702, 0.8756]], "relaxed_in": "r²SCAN+rVV10", "starting_structure": "a calculated one, made by putting other elements into a structure from the Materials Project or the Crystallography Open Database and relaxing it with the learned potential PET-OMat"}, "values": {"magnetic_order": "ferromagnetic", "kind_of_order_is_decided_in_this_method": false, "net_moment_μB_per_formula_unit": 7.0, "magnetisation_T": 0.25, "site_moments_μB": {"Gd": 6.97}}, "ground_state": {"method": "r²SCAN+rVV10", "program": "dft", "energy_above_hull_meV_per_atom": 33}, "notes_on_the_results": {"notes": ["The magnetic order is undecided, since the lowest states are too close to rank with confidence. One of them has opposed spins and no net moment, and the values are for another. The spins lie 7.5 Å or more apart and hardly couple, so they would be paramagnetic at all but the lowest temperatures.", "This is the lowest state found from four collinear starts. With the full k-points, and relaxed only where that promised a gain, the best other state, in which the share of Gd–Gd pairs that are opposed is none at 7.51 Å and all at 7.93 Å, lies within 0.1 meV per Gd of it. The gap depends on the order: in r²SCAN+rVV10 and on the same k-points, another state, with opposed spins and no net moment, has a gap that is 0.05 eV wider."]}}